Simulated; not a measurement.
{"formula": "Fe3(H2)4(PO4)2", "space_group": "P-1", "property": "band gap", "method": {"name": "HSE06, without phonons or spin–orbit coupling", "program": "dft", "known_error": "In our tests on 44 magnetic insulators of 3d metals, HSE06 missed the measured gap, mostly an edge of absorption, by 0.7 eV on average, and was usually too wide."}, "notes": ["The least direct gap is taken within one spin.", "HSE06's band edges were sought on its k-mesh, at points where the ground state's bands lie at or near their edges, and where its own levels pointed to a narrower gap. So a place that symmetry doesn't fix is usually taken from those bands, and is only rough.", "HSE06 can hold up moments and open a false gap in a compound that is really a metal, as many with one d electron or a mixed valence are.", "Coordinates of k are in the reciprocal axes of the conventional cell.", "The remaining notes are on the crystal's structure and ground state.", "Without a U, r²SCAN+rVV10 can turn an insulating oxide or halide with moments into a metal.", "r²SCAN+rVV10 can give a metal moments that are too large, or that the real one lacks, and can choose the wrong order."], "caution": "The crystal's structure or ground state is in some doubt; see the notes after the results.", "values": {"band_gap_eV": 2.27, "gap_type": "between opposite spins", "valence_top_at": "zone-boundary point k = (0, 0, 0.5)", "conduction_bottom_at": "zone-boundary point k = (0.5, 0.5, 0.5)", "least_direct_gap_eV": 3.46, "least_direct_gap_at": "near k = (−0.17, 0.17, 0.33)"}, "structure": {"cell": {"a": 4.801, "b": 4.813, "c": 9.342, "alpha": 83.83, "beta": 78.21, "gamma": 62.19}, "sites": [["Fe", "1a", 0, 0, 0], ["Fe", "2i", 0.1484, 0.6465, 0.4998], ["H", "2i", 0.0654, 0.2588, 0.1359], ["H", "2i", 0.0739, 0.6174, 0.8993], ["H", "2i", 0.302, 0.6152, 0.1011], ["H", "2i", 0.3415, 0.7383, 0.1244], ["P", "2i", 0.4119, 0.0095, 0.6883], ["O", "2i", 0.1375, 0.0015, 0.6293], ["O", "2i", 0.2702, 0.2885, 0.3555], ["O", "2i", 0.3355, 0.0198, 0.8569], ["O", "2i", 0.445, 0.3074, 0.6297]], "relaxed_in": "r²SCAN+rVV10", "starting_structure": "a calculated one from the Alexandria database"}, "ground_state": {"method": "r²SCAN+rVV10", "program": "dft", "energy_above_hull_meV_per_atom": 85, "band_gap_eV": 0.0, "magnetic_order": "ferrimagnetic", "kind_of_order_is_decided_in_this_method": false}, "notes_on_the_results": {"notes": ["The valence top is in the minority spin, and the conduction bottom in the other.", "HSE06 was started in more than one way, since it can stay in whichever state of an open shell it begins with.", "The run that is given began from a filling of the orbitals that a search in PBEsol+U had found, with a U on the d or f orbitals in its semilocal first stage alone.", "It ends 1.9 meV per atom below the state that HSE06 reaches from r²SCAN+rVV10's moments alone, on the same structure, though in another build of the DFT code.", "Its orbitals have less symmetry than the structure, which wasn't relaxed in that state.", "A distortion would probably widen the gap, and an edge may lie at only some of the k-points that the structure makes equivalent.", "Another state of the electrons lies only 1.9 meV per atom above this one in HSE06, and has a gap of about 2.0 eV, so the result hangs on a very small difference in energy.", "The structure was relaxed as a metal's, since r²SCAN+rVV10 leaves it no gap.", "The remaining notes are on the crystal's structure and ground state.", "The crystal's relaxation began in space group C2/m with 21 atoms in the primitive cell, and didn't keep that symmetry.", "The magnetic order is undecided, since the lowest states are too close to rank with confidence."]}, "run_times": {"this_property": ["HSE06 single point with band energies (21 atoms, 108 k-points, bands at 6 k-points, spin-polarised): 3.2 min on 16 vCPUs (Intel Xeon).", "PBEsol+U single point (21 atoms, 18 k-points, spin-polarised): 15 s on 4 vCPUs (Intel Xeon).", "PBEsol+U single point (21 atoms, 18 k-points, spin-polarised): 5 s on 16 vCPUs (Intel Xeon).", "PBEsol+U search for the lowest filling of the orbitals (21 atoms, 18 k-points, spin-polarised, light settings): 1.8 min on 4 vCPUs (Intel Xeon).", "HSE06 single point with band energies (21 atoms, 108 k-points, bands at 6 k-points, spin-polarised): 27 min on 16 vCPUs (Intel Xeon).", "Together these used 8.3 vCPU-hours."]}}